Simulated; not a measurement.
{"title": "F• breaking the Si–Si back bond of (*Si)₂SiCl₂, on Si(100)-(2×1), with one Cl on each dimer atom (after 1 Cl₂)", "sort": "a radical's attack on a back bond", "process": "chemical etching, by neutral molecules or atoms in a vacuum, with no ions, light or solvent", "equation": "(*Si)₂SiCl₂ + F(g) → (*Si)SiCl₂F + *Si•", "notation": "A star marks an atom that is bound to the rest of the solid, a dot a dangling bond, and (g) one molecule or atom in the gas.", "surface": "Si(100)-(2×1), with one Cl on each dimer atom. The surface had already been through (*Si)₂(*SiCl)SiCl + Cl₂(g) → (*Si)₂SiCl₂ + *SiCl₂. Each earlier step gave the lowest such product that a search found, whatever its barrier.", "molecules": ["F, fluorine atom"], "series": [{"series": "A radical breaks one of a surface atom's bonds (the surface: Si(100)-(2×1), with one Cl on each dimer atom; the site: 1; the bond: to *Si (a back bond); the atom's end groups: Cl₂; the atom's bonds to the solid: 2; the atom that the radical attacks: the reacting one; the earlier steps: 1 × Cl₂)", "what_changes": "the etchant", "here": "F"}, {"series": "A radical breaks one of a surface atom's bonds (the etchant: F; the atom's end groups: Cl₂; the atom's bonds to the solid: 2; the atom that the radical attacks: the reacting one; the earlier steps: 1 × Cl₂; the kind of bond: one to the solid)", "what_changes": "the surface and its site", "here": "Si(100)-(2×1), with one Cl on each dimer atom; site 1; (*Si)₂SiCl₂; bond to *Si (a back bond)"}, {"series": "A radical breaks one of a surface atom's bonds (the etchant: F; the surface: Si(100)-(2×1), with one Cl on each dimer atom; the site: 1; the atom's end groups at first: Cl; the atom that the radical attacks: the reacting one; the kind of bond: one to the solid; the earlier steps' gas: Cl₂)", "what_changes": "the number of earlier steps on that atom", "here": "1, (*Si)₂SiCl₂, bond to *Si (a back bond)"}], "method": {"slab": "The slab was cut from the bulk crystal, with 7 atomic layers and an H-capped back. The lowest 2 layers and their H are held. For this record DFT relaxed all but the 32 held atoms of the slab's 82 (Si₅₆H₁₆Cl₁₀), in a periodic cell of 10.87 by 10.87 Å at 90° (1.18 nm²) that is 27.5 Å high.", "dft": "Plane-wave PAW DFT, with a cutoff of 570 eV (around which the plane waves fade out), a 2×2 mesh of k-points shifted from Γ by 0.5 and 0.5 of a step, Gaussian smearing of 0.01 eV and a dipole correction. Each gas is one molecule in a box, at the same cutoff. Structures were converged on r²SCAN+rVV10's own forces, to 0.03 eV/Å unless a doubt says otherwise, by our optimiser, in which a learned potential only chooses the next point. Each energy is then a single point with a search for lower electronic states, magnetic ones included. The values in HSE06-D3(BJ), rev-vdW-DF2 and RPBE are such single points on r²SCAN+rVV10's structures, and not those methods' own minima or saddles. RPBE has no dispersion term, so can put a state that dispersion binds, as it does a large adsorbed molecule, far too high. The values on a finer k-mesh are single points on the same structures.", "search": "Paths were searched with the potential PET-MAD (PET-MAD-S 1.6, learned from r²SCAN without spin), with D3(BJ) added. From 2 choices of reacting atoms it relaxed 96 poses with the bonds half made, tried to climb from 3 of them to saddles, and drove the bonds from 10 other starts, and found 11 paths, repeats included. The lowest paths, if any, were then tried in DFT. A lower path, or another reaction altogether, may exist. Any barrier between the gas and the path's start wasn't searched for in DFT. Beside those counts, a second search from 23 new starts, with another learned potential, offered DFT no further path. Paths that begin after some other reaction were refused. The lowest product was also sought by a second search, from new starts. Products with no other broken bond were also sought from every side of the bond. DFT also relaxed an adsorbed form that an earlier search had met on this surface, for this step or another. That gave the adsorbed complex. The searches for paths gave DFT none of this step. In a further try DFT led the etchant to the bond along 5 open lines, which PET-MAD had helped to choose. On a line, one of the etchant's atoms was held near points 0.2 Å apart while the rest relaxed roughly, and was then let go. Saddles were sought freely from the humps of any line that ended as asked. Of 5 starts, 4 gave the step's new bonds with no other change, and 1 took the etchant to another atom or bond. The path that is given came from that try.", "clusters": "A value “on a cluster” is the slab's in HSE06-D3(BJ), plus the named method's less HSE06-D3(BJ)'s on H15Cl3FSi9, which is cut from each structure around the reacting atoms, with H on its 15 cut bonds. A gas is its own cluster. Those runs are the DFT code's, all-electron and scalar-relativistic, with the functionals in x2c-TZVPPall with added diffuse functions, and with no counterpoise correction. Whatever the cluster leaves out, such as most of a molecule's binding by dispersion, stays the hybrid's. As a test of the cut, the change from r²SCAN+rVV10 to HSE06-D3(BJ) in the reaction energy differs by 0.05 eV between cluster and slab, or 1% of that value.", "zero_point_terms": "They are harmonic, from the vibrations of 9 atoms at and around the reacting bonds, with all the others held.", "warnings": "The optimiser's points go through the program's interface for dynamics, which can warn of a trajectory's energy whenever the search jumps to an unrelated structure. A real change of electronic state at a given structure shows against its single point, and is then listed as a doubt."}, "known_errors": ["For five abstractions of H from silanes and germane by H or Br atoms in the gas, whose measured activation energies are 0.03 to 0.22 eV, r²SCAN+rVV10 and HSE06-D3(BJ) gave no barrier, and CCSD(T) on r²SCAN+rVV10's paths was 67% too low, so all missed our mark. The highest step of one atom's removal didn't predict the measured activation energies of eight whole etches of Si and SiO₂, and missed our mark. Three of those, all by halogens or their atoms, had a stage for which no path to a stable product was found, and the other five were off by 0.8 eV on average (about 80%).", "In a random 44 steps with a whole barrier, a harder search from another seed moved that by a mean 0.04 eV (3%), and lowered no highest saddle by over 0.05 eV, but in two it found only a barrier 0.3 or 0.5 eV (5 or 48%) higher. Of eight with a partial or stray path, it lowered one by 1.05 eV (75% of those barriers' mean). Of 11 with no barrier, it gave a saddle in one. ", "Energies are electronic ones, extrapolated to no smearing, with no zero-point, thermal or entropy terms and no spin–orbit coupling. They hold for this slab and coverage, and the slab's size wasn't varied for this case.", "A surface that earlier steps prepared may not be in its lowest form. "], "doubts": ["Semilocal DFT spreads an unpaired electron too widely, which usually lowers a radical's barriers, and can remove them.", "Some of these results are doubtful; see the notes after them."], "reacting_bonds": {"mechanism_searched": "The radical binds to the reacting Si atom, and the bond parts. An attack on the bond's other atom is another step.", "site_and_mechanism": "directly", "bonds_to_form": ["Si49–F83"], "bonds_to_break": ["Si49–Si48"]}, "outcome": "No barrier was found along this path. DFT followed it to the reacted state. It starts 0.41 eV below the reactants apart, with the gas's nearest atom 3.2 Å from one of the surface's. The etchant was led in along one line, and was let go 2.2 Å from the atom at which it was aimed. From any point to a later one the energy rose by no more than 0.01 eV. The gas can also stay whole, as the adsorbed complex, and the barrier from that is unknown. A free etchant may well be drawn to another atom first.", "values": [{"quantity": "barrier from the path's start to its end", "definition": "No saddle was found, in r²SCAN+rVV10. The other methods didn't test that.", "eV": {"r²SCAN+rVV10": 0.0}}, {"quantity": "adsorption energy", "definition": "The energy of the adsorbed complex less that of the reactants apart. It's negative where the gas binds, before it reacts. Only places near the reacting sites were searched.", "eV": {"r²SCAN+rVV10": -0.76, "HSE06-D3(BJ)": -0.46, "rev-vdW-DF2": -1.12, "RPBE": -0.8, "ωB97M-V on a cluster": -0.3, "r²SCAN+rVV10 on a finer k-mesh": -0.76}, "agreement": "The slab's 3 methods with dispersion agree on the sign, and span 0.66 eV, or 87% of r²SCAN+rVV10's value. RPBE, without dispersion, has the same sign as r²SCAN+rVV10.", "zero_point_term_to_add_eV": {"r²SCAN+rVV10": 0.01}}, {"quantity": "reaction energy", "definition": "The energy of the path's end less that of the reactants apart. It's negative where the step releases energy. The product is the minimum in which this path ends, and may not be the lowest.", "eV": {"r²SCAN+rVV10": -4.94, "HSE06-D3(BJ)": -4.64, "rev-vdW-DF2": -4.87, "RPBE": -4.45, "ωB97M-V on a cluster": -4.77, "r²SCAN+rVV10 on a finer k-mesh": -4.94}, "agreement": "The slab's 3 methods with dispersion agree on the sign, and span 0.30 eV, or 6% of r²SCAN+rVV10's value. RPBE, without dispersion, has the same sign as r²SCAN+rVV10.", "zero_point_term_to_add_eV": {"r²SCAN+rVV10": 0.07}}], "notes": ["A separate search over sites and conformers found no product of this equation alone that lies more than 0.05 eV below this path's.", "HSE06-D3(BJ)'s values, and those on a cluster that build on them, are less sure, since the program warned of the path's end (dispersion reference change)."], "states": {"about": "All of these are r²SCAN+rVV10's, unless a key names another method. An atom's number is its place in the cell, and a bonded neighbour is any atom within about 1.3 times the sum of the covalent radii, which at a saddle can be a mere contact. Energies count from the surface before the step, with any arriving gas far away. Bader's charges are left out where their basins were doubtful, and on a slab with covalent bonds between like atoms, where their signs can mislead. Löwdin's are on another scale, and are too positive by the electrons that their orbitals miss, as their mean shows. Atoms' moments are Hirshfeld's. A slab's gap and edges are those of the whole thin slab at its k-points, surface states and underside included, so they aren't the material's own. Those points omit Γ, so they can overstate even the slab's gap, and serve only to compare states. The dipole is the whole cell's, and is positive where its positive end is on top.", "in_order": [{"state": "the surface before the step", "is": "a minimum", "lengths_Å": {"Si49–Si48": 2.41}, "bonded_neighbours_Å": {"Si48": "Si36 2.34, Si56 2.37, Si49 2.41, Si33 2.43", "Si49": "Cl73 2.04, Cl81 2.11, Si41 2.33, Si48 2.41"}, "loewdin_charges_e": {"Si48": 0.0, "Si49": 0.63, "mean of all atoms": 0.04}, "gap_eV": {"r²SCAN+rVV10": 1.61, "HSE06-D3(BJ)": 2.06}, "band_edges_from_the_vacuum_eV": {"r²SCAN+rVV10": {"highest_filled": -6.17, "lowest_empty": -4.56}, "HSE06-D3(BJ)": {"highest_filled": -6.51, "lowest_empty": -4.45}}, "dipole_e_Å": -0.63}, {"state": "the arriving gas", "is": "an atom of F", "bonded_neighbours_Å": {"F83": "none"}, "loewdin_charges_e": {"F83": 0.0, "mean of all atoms": 0.0}, "moments_muB": {"molecule": 1.0, "F83": 1.0}}, {"state": "the adsorbed complex", "is": "a minimum off the path, the lowest that was found with the gas whole, which may lie at another site", "energy_eV": -0.76, "lengths_Å": {"F83–Cl81": 2.22, "F83–Cl82": 2.82}, "bonded_neighbours_Å": {"Cl81": "Si49 2.13", "Cl82": "Si52 2.10, Si49 2.62", "F83": "none"}, "loewdin_charges_e": {"Cl81": 0.02, "Cl82": -0.08, "F83": -0.37, "mean of all atoms": 0.04}, "moments_muB": {"cell": -1.0, "F83": -0.57, "Cl81": -0.3}, "gap_eV": {"r²SCAN+rVV10": 0.55, "HSE06-D3(BJ)": 1.27}, "dipole_e_Å": -0.93, "other_bonds_since_the_reactants": "Si49–Cl82 formed"}, {"state": "the path's start", "is": "no minimum, but the outer end of the line along which the etchant was led", "energy_eV": -0.41, "lengths_Å": {"Si49–F83": 4.38, "Si49–Si48": 2.41}}, {"state": "the path's end", "is": "a minimum", "energy_eV": -4.94, "lengths_Å": {"Si49–F83": 1.6, "Si49–Si48": 3.92}, "bonded_neighbours_Å": {"Si48": "Si36 2.31, Si56 2.33, Si33 2.33", "Si49": "F83 1.60, Cl81 2.03, Cl73 2.05, Si41 2.38", "F83": "Si49 1.60"}, "loewdin_charges_e": {"Si48": 0.01, "Si49": 1.13, "F83": -0.47, "mean of all atoms": 0.04}, "moments_muB": {"cell": 1.0, "Si48": 0.49}, "gap_eV": {"r²SCAN+rVV10": 0.93, "HSE06-D3(BJ)": 1.27}, "dipole_e_Å": -0.61}]}, "structures": {"about": "Positions in Å of the reacting groups and the atoms that hold them, with the vacuum along +z. The minima and saddles are r²SCAN+rVV10's. The slab is periodic in its plane, so two bonded atoms may be printed a cell apart.", "the path's start": "Si33 0.06 5.39 12.55; Si36 2.80 2.68 12.30; Si41 4.11 6.96 13.66; Si48 1.58 3.98 13.80; Si49 2.93 5.53 15.07; Si56 0.59 2.17 14.98; Cl73 1.40 6.07 16.29; Cl81 4.51 5.47 16.46; F83 3.07 7.81 18.80", "the path's end": "Si33 -0.01 5.43 12.43; Si36 2.74 2.71 12.22; Si41 4.15 6.83 13.90; Si48 1.38 3.97 13.60; Si49 2.98 6.66 15.96; Si56 0.53 2.24 14.90; Cl73 1.17 5.69 16.02; Cl81 3.80 6.29 17.79; F83 2.64 8.22 16.01"}, "notes_on_the_results": {"doubts": ["The layer is crowded, with a Cl of the reacting atom 2.93 Å from another atom's, and the energies include that strain or its relief.", "A lower electronic state turned up at the path's end, and was relaxed there. The path itself was followed in a higher one."]}, "run_times": ["search for the lowest product with the learned potential PET-MAD and D3(BJ), 2 runs (82 to 83 atoms): 157 to 233 s each on 16 vCPUs (AMD EPYC, Intel Xeon).", "r²SCAN+rVV10 relaxation, with the learned potential PET-MAD choosing the steps, 12 runs (80 to 83 atoms): 18 to 1,071 s each on 16 vCPUs (AMD EPYC, Intel Xeon, Intel Xeon 6975P-C).", "r²SCAN+rVV10 single point, with a search for lower electronic states, 21 runs (80 to 83 atoms): 52 to 1,452 s each on 16 vCPUs (AMD EPYC, AMD EPYC 9755, Intel Xeon, Intel Xeon 6975P-C, Intel Xeon Platinum 8488C).", "r²SCAN+rVV10 relaxation of a molecule in the DFT code, with the learned potential PET-MAD choosing the steps, 2 runs (1 to 2 atoms): 10 to 19 s each on 8 vCPUs (AMD EPYC).", "r²SCAN+rVV10 single point of a molecule in the DFT code, with a search for lower electronic states, 3 runs (1 to 2 atoms): 13 to 42 s each on 8 vCPUs (AMD EPYC).", "relaxations with the learned potential PET-MAD and D3(BJ) (82 atoms): 205 s on 8 vCPUs (AMD EPYC).", "search for the step's paths with the learned potential PET-MAD and D3(BJ), 2 runs (83 atoms): 1,020 to 1,510 s each on 16 vCPUs (AMD EPYC, Intel Xeon).", "starts for a second search with the learned potential PET-MAD and D3(BJ), 2 runs (83 atoms): 174 to 257 s each on 8 vCPUs (AMD EPYC).", "searches for saddles and their ends with a learned potential, and not DFT, 2 runs (83 atoms): 45 to 81 s each on one shared H100.", "r²SCAN+rVV10 search for saddles and their ends in the DFT code, with the learned potential PET-MAD choosing the steps, 3 runs (83 atoms): 1,080 to 2,811 s each on 16 vCPUs (AMD EPYC, Intel Xeon).", "rev-vdW-DF2 single point of a molecule in the DFT code, with a search for lower electronic states (1 atoms): 17 s on 8 vCPUs (AMD EPYC).", "RPBE single point of a molecule in the DFT code, with a search for lower electronic states (1 atoms): 8 s on 8 vCPUs (AMD EPYC).", "HSE06-D3(BJ) single point of a molecule in the DFT code, with a search for lower electronic states (1 atoms): 10 s on 8 vCPUs (AMD EPYC).", "rev-vdW-DF2 single point, with a search for lower electronic states, 3 runs (82 to 83 atoms): 53 to 177 s each on 16 vCPUs (AMD EPYC, AMD EPYC 9755, Intel Xeon).", "RPBE single point, with a search for lower electronic states, 3 runs (82 to 83 atoms): 47 to 158 s each on 16 vCPUs (AMD EPYC, Intel Xeon Platinum 8488C).", "HSE06-D3(BJ) single point, with a search for lower electronic states, 2 runs (82 to 83 atoms): 465 to 556 s each on 16 vCPUs (AMD EPYC 9755, Intel Xeon 6975P-C).", "r²SCAN+rVV10 force constants by finite differences in the DFT code, 7 runs (82 to 83 atoms): 336 to 3,801 s each on 16 vCPUs (AMD EPYC, AMD EPYC 9755, Intel Xeon, Intel Xeon 6975P-C).", "r²SCAN+rVV10 force constants by finite differences in the DFT code (1 atoms): 24 s on 8 vCPUs (AMD EPYC).", "HSE06-D3(BJ) single point, with a search for lower electronic states (83 atoms): 20 s on one H100.", "rev-vdW-DF2 single points on 2 structures in the DFT code, with a search for lower electronic states, 2 runs (83 atoms): 288 to 428 s each on 16 vCPUs (Intel Xeon 6975P-C, Intel Xeon Platinum 8488C).", "RPBE single points on 2 structures in the DFT code, with a search for lower electronic states, 2 runs (83 atoms): 266 to 275 s each on 16 vCPUs (AMD EPYC 9755).", "HSE06-D3(BJ) single points on 2 structures in the DFT code, with a search for lower electronic states, 2 runs (83 atoms): 31 to 34 s each on one H100.", "r²SCAN+rVV10 single points on 2 structures in the DFT code, with a search for lower electronic states, 2 runs (83 atoms): 1,060 to 1,147 s each on 16 vCPUs (AMD EPYC 9755).", "single points of a molecule or a capped cluster in HSE06-D3(BJ), ωB97M-V, r²SCAN+rVV10, in a triple-zeta basis, in the DFT code, 7 runs (1 to 28 atoms): 3 to 246 s each on 8 vCPUs (AMD EPYC, AMD EPYC 9755).", "search for open lines to the bond with the learned potential PET-MAD and D3(BJ) (83 atoms): 757 s on 16 vCPUs (AMD EPYC).", "r²SCAN+rVV10 search for a direct attack in the DFT code, with the learned potential PET-MAD choosing the steps, 5 runs (83 atoms): 1,319 to 6,028 s each on 16 vCPUs (AMD EPYC, Intel Xeon).", "first guesses at the step's saddles with the learned potential PET-MAD and D3(BJ) (83 atoms): 142 s on 16 vCPUs (Intel Xeon).", "relaxations with a learned potential, and not DFT (83 atoms): 25 s on one shared H100.", "checks of the proposed structures with the learned potential PET-MAD and D3(BJ) (83 atoms): 22 s on 8 vCPUs (Intel Xeon).", "search for an intact product with the learned potential PET-MAD and D3(BJ) (83 atoms): 304 s on 16 vCPUs (AMD EPYC)."]}